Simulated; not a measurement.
{"formula": "Ca8MgN4", "space_group": "I4/m", "property": "orbital make-up of the electronic states", "method": {"name": "r²SCAN, with Löwdin's projections of the states", "program": "our DFT code", "known_error": "In our tests on 61 crystals, our DFT code and VASP agreed within 0.05 eV on a centre and 1 point on a share nine times in ten, but another choice of orbitals often changes a share by 10 to 60% of itself, and typically moves a centre by 0.1 eV, or by 0.3 for an early metal's d and 0.7 for a metal's p."}, "notes": ["Our DFT code projects the states on free atoms' orbitals, made orthogonal by Löwdin's method, and our own script averages over energy, so counts and shares are approximate.", "A shell's centre is the mean energy of the middle 80% of its filled states, over all its element's atoms, and its marks are the means around their 10% and 90% points. Its count includes its share of the bonds, so a formally empty shell has one too.", "What a shell has below the lowest energy that is counted, as in the 2s bands of N, O and F, is left out, so its count can be short.", "Energies are from the Fermi level, and states are counted down to −12 eV. A shell may have gaps between its marks, so its centre is a mean and needn't be a level. Weight in a distant band can pull a mark far out, and the centre too.", "Densities of states are of both spins, and are converged to about 5%, except beside narrow peaks and in dips. Those at the Fermi level are averaged over about 0.1 eV, so beside a steep edge they take in its tail.", "The empty d shell of Ca is projected on for the shares, and not for the counts.", "The d shell of Ca is wide enough to take in part of the neighbours' states, so its weight at the Fermi level can be too high."], "caution": "Some of these results are doubtful; see the notes after them.", "structure": {"cell": {"a": 12.674, "c": 3.598}, "sites": [["Ca", "8h", 0.0417, 0.3341, 0], ["Ca", "8h", 0.2995, 0.3447, 0], ["Mg", "2a", 0, 0, 0], ["N", "8h", 0.1547, 0.6676, 0]], "relaxed_in": "r²SCAN", "starting_structure": "a calculated one from the Alexandria database"}, "values": {"filled_shells": {"N 2p": {"electrons_per_atom": 4.9, "centre_eV": -2.3, "lower_mark_eV": -3.1, "upper_mark_eV": -1.7}}, "states_at_the_fermi_level_per_eV_per_atom": 0.24, "mean_states_per_eV_per_atom_in_ranges_from_the_fermi_level": {"−1.5 to 0 eV": 0.22, "−0.3 to 0 eV": 0.26, "0 to 0.3 eV": 0.2, "0 to 1.5 eV": 0.36}, "shares_at_the_fermi_level_percent": {"Ca 3d": 47, "N 2p": 9, "the rest": 44}, "states_at_the_fermi_level_per_eV_per_atom_of_its_element": {"Ca 3d": 0.18, "N 2p": 0.069}}, "ground_state": {"method": "r²SCAN", "program": "our DFT code", "energy_above_hull_meV_per_atom": 56, "magnetic_order": "ferromagnetic", "kind_of_order_is_decided_in_this_method": false}, "notes_on_the_results": {"notes": ["Within 1.5 eV of the Fermi level the density of states, per eV and atom and averaged over about 0.1 eV, is highest (1.01) at the upper end of that range. Within 1.5 eV of the Fermi level it is lowest (0.091) at −1.40 eV.", "The rest of the states lies in shells that aren't named, such as most elements' outer s, or in no orbital, as between the atoms. At the Fermi level it is so large that the named shells are a poor description. Most metals' empty p shells aren't projected on, so their neighbours' counts and shares take in part of that weight.", "The remaining notes are on the crystal's structure and ground state.", "The magnetic order is undecided, since no order with opposed spins was tried. DFT often gives a metal weak moments that the real one lacks, so this one's may not be real."]}, "run_times": {"this_property": ["Our DFT code, r²SCAN single point with density of states, 4 runs (13 atoms, 19×19×19 k-mesh for the density of states, spin-polarised): from 4.0 min (10×10×10 k-mesh) to 7.8 min (16×16×16 k-mesh) on 16 vCPUs (AMD EPYC), summing to 24 min.", "Of these, the runs added for the analysis of the shells (methods run: r²SCAN) used 3.2 vCPU-hours.", "Of these, the runs added for the analysis of the Fermi level (methods run: r²SCAN) used 3.1 vCPU-hours.", "A calculation may also rest on runs that weren't added for it."]}}